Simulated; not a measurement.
{"series": "Mo(CH2CHCH2)Cp(CO)2* + O* → Mo(CH2CHCH2)(CO)2* + cyclo[CH(O)CHCHCHCH]* (Cp is cyclopentadienyl, C5H5) on Mo(321)", "what_changes": "the layer that covers the face", "about": "These values are gathered from the members' own records, and the series may have further members that aren't given here. A pair of members is compared in the methods that have both. The methods disagree on it if two put it in opposite orders, each by more than any stated margin, and it's otherwise too close to tell if one is within that margin. Signs are counted likewise. A percentage is null where the mean size is within the margin. Agreement between methods doesn't show that they're right.", "quantities": [{"quantity": "the top above the reactants, in eV", "methods_and_checks": ["Plane-wave PAW DFT. rev-vdW-DF2 made the structures and vibrations, from starts that learned potentials proposed, and r²SCAN+rVV10, optB88-vdW and RPBE are single points on those structures. optB88-vdW is close kin to rev-vdW-DF2, so their agreement shows little. RPBE has no dispersion, so it binds large fragments too weakly, to the slab and to each other. A star marks what is adsorbed. Energies are electronic, with no zero-point energy unless they say so. PET-MAD ran with D3 dispersion. A covered cell keeps its whole layer, and no barrier to getting through that is counted. Against 15 barriers of small molecules on Ru, Rh, Ir and NiAl, derived from measurements (three are those of functionals that match molecular beams, one of them RPBE), the mean absolute error was 0.41 eV (46% of the mean size) in rev-vdW-DF2, 0.50 (55%) in r²SCAN+rVV10, 0.35 (39%) in optB88-vdW and 0.16 (18%) in RPBE. On average rev-vdW-DF2 put the 7 from the gas 0.56 eV (77%) too low, the 5 splittings on the surface 0.29 eV (31%) too low and the 3 recombinations 0.28 eV (22%) too high. In rev-vdW-DF2, 29 differences between them of over 0.2 eV (0.87 on average) were 58% off, and 86% had the right sign. So rev-vdW-DF2 missed our pass mark (0.2 eV and 25%, with differences under 50% off and 85% right in sign). RPBE met it. Trends between faces are barely tested. No measured case had a halogen, a precursor or a large ligand, or was on Mo or a silicide. That check is of clean faces. Among spectators only two values were checked, water's binding among O on Ru and CO's barrier to burning among O on Rh (with 0.44 of a layer, against the measured 0.5), and the mean absolute error was 0.18 eV (20% of the mean size) in rev-vdW-DF2, 0.33 (37%) in r²SCAN+rVV10, 0.18 (21%) in optB88-vdW and 0.27 (30%) in RPBE. These are too few for a pass."], "members": [{"member": "none", "note": "On the lowest proposed path DFT couldn't converge this step's saddle, so the barrier is only an estimate, which may be too high or too low.", "rev-vdW-DF2": 2.41, "r²SCAN+rVV10": 2.66, "optB88-vdW": 2.43, "RPBE": 2.55}, {"member": "O*, 18 in the cell, or 10.8 a nm²", "note": "On the lowest proposed path DFT couldn't converge this step's saddle, so the barrier is only an estimate, which may be too high or too low. Its own record lists doubts.", "r²SCAN+rVV10": 3.16, "optB88-vdW": 3.34, "RPBE": 4.61}]}]}